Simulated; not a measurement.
{"formula": "ScZrRh", "space_group": "Cmcm", "property": "orbital make-up of the electronic states", "method": {"name": "r²SCAN, with Löwdin's projections of the states", "program": "our DFT code", "known_error": "In our tests on 61 crystals, our DFT code and VASP agreed within 0.05 eV on a centre and 1 point on a share nine times in ten, but another choice of orbitals often changes a share by 10 to 60% of itself, and typically moves a centre by 0.1 eV, or by 0.3 for an early metal's d and 0.7 for a metal's p."}, "notes": ["Our DFT code projects the states on free atoms' orbitals, made orthogonal by Löwdin's method, and our own script averages over energy, so counts and shares are approximate.", "A shell's centre is the mean energy of the middle 80% of its filled states, over all its element's atoms, and its marks are the means around their 10% and 90% points. Its count includes its share of the bonds, so a formally empty shell has one too.", "Energies are from the Fermi level, and states are counted down to −12 eV, or −17 for Sc 3d and Zr 4d. A shell may have gaps between its marks, so its centre is a mean and needn't be a level. Weight in a distant band can pull a mark far out, and the centre too.", "Densities of states are of both spins, and are converged to about 5%, except beside narrow peaks and in dips. Those at the Fermi level are averaged over about 0.1 eV, so beside a steep edge they take in its tail.", "The rest of the states lies in shells that aren't named, such as most elements' outer s, or in no orbital, as between the atoms. Most metals' empty p shells aren't projected on, so their neighbours' counts and shares take in part of that weight.", "The d shell of Sc is wide enough to take in part of the neighbours' states, so its weight in the filled states and at the Fermi level can be too high."], "values": {"filled_shells": {"Sc 3d": {"electrons_per_atom": 1.7, "centre_eV": -2.2, "lower_mark_eV": -3.9, "upper_mark_eV": -0.4}, "Zr 4d": {"electrons_per_atom": 3.2, "centre_eV": -1.92, "lower_mark_eV": -3.7, "upper_mark_eV": -0.4}, "Rh 4d": {"electrons_per_atom": 8.4, "centre_eV": -2.97, "lower_mark_eV": -3.9, "upper_mark_eV": -1.8}}, "states_at_the_fermi_level_per_eV_per_atom": 0.68, "mean_states_per_eV_per_atom_in_ranges_from_the_fermi_level": {"−1.5 to 0 eV": 0.67, "−0.3 to 0 eV": 0.58, "0 to 0.3 eV": 0.84, "0 to 1.5 eV": 1.04}, "shares_at_the_fermi_level_percent": {"Zr 4d": 43, "Sc 3d": 22, "Rh 4d": 17, "the rest": 18}, "states_at_the_fermi_level_per_eV_per_atom_of_its_element": {"Sc 3d": 0.46, "Zr 4d": 0.88, "Rh 4d": 0.34}}, "structure": {"cell": {"a": 3.342, "b": 14.271, "c": 4.777}, "sites": [["Sc", "4c", 0, 0.0751, 0.25], ["Zr", "4c", 0, 0.7705, 0.25], ["Rh", "4c", 0, 0.4212, 0.25]], "relaxed_in": "r²SCAN", "starting_structure": "a calculated one from the Alexandria database"}, "ground_state": {"method": "r²SCAN", "program": "our DFT code", "energy_above_hull_meV_per_atom": 67, "magnetic_order": "none"}, "notes_on_the_results": {"notes": ["Within 1.5 eV of the Fermi level the density of states, per eV and atom and averaged over about 0.1 eV, is highest (1.45) at the upper end of that range. Within 1.5 eV of the Fermi level it is lowest (0.55) at −0.20 eV."]}, "run_times": {"this_property": ["Our DFT code, r²SCAN single point with density of states (6 atoms, 968 k-points, 5,600-point k-mesh for the density of states): 26 s on 16 vCPUs (AMD EPYC)."]}}